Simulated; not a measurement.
{"property": "adsorption energy", "adsorbate": "HBr", "adsorbate_name": "hydrogen bromide", "adsorbate_formula": "HBr", "surface": "bare amorphous Al₂O₃", "series": ["Adsorption of the hydrogen halides on bare amorphous Al₂O₃, changing the halogen", "Adsorption of HBr on bare Al₂O₃, changing its form and face", "Adsorption of HBr on amorphous Al₂O₃, changing how the surface is ended"], "definition": "The energy of the slab with one adsorbate, less those of the relaxed clean slab and the free adsorbate, so that a negative one means binding. It has no zero-point, thermal or spin–orbit term.", "method": "Plane-wave PAW DFT, with a dipole correction and Gaussian smearing of 0.01 eV, extrapolated to none. r²SCAN+rVV10 relaxed the slabs at a cutoff of 570 eV with the Γ point. rev-vdW-DF2, RPBE-D3, HSE06-D3 and ωB97M-V are self-consistent single points on those structures, at 510 eV (570 for ωB97M-V). D3 is the dftd3 library's, with zero damping for RPBE and Becke–Johnson damping for HSE06. The free adsorbate is in a box, at Γ. The DFT code's cutoffs are the middle of a smooth edge, and its single points have its search for lower electronic states. The slab's runs have no spin, and that with the adsorbate was tested for a magnetic state.", "slab": "The slab was cut from a glass that the learned potential PET-MAD-S 1.6 quenched from the melt, and that r²SCAN+rVV10 relaxed to zero stress. Its lower part is held, and carries three split water molecules. That potential placed the water, and annealed the slab, and r²SCAN+rVV10 then chose among several forms. Its cell has 36 Al, 57 O and 6 H, and one adsorbate on one side, which is 0.90 per nm².", "search": "The learned potential PET-MAD with D3 proposed poses from 80 starts and 24 further moves, and a second search proposed other sites for a product. DFT took a few steps in 12 trials, and went on to relax 4. The search was for the whole molecule, and didn't look for its reactions, whose products may lie much lower. Starts were put in contact, so a barrier may lie between the gas and a structure here.", "known_errors": "Against 25 measured energies of small molecules on bare MgO, TiO₂ and ZnO, r²SCAN+rVV10 passed our check. It missed them by 0.12 eV on average (20% of their mean), always binding too strongly, and changes between like cases by 0.08 eV (23%). The other methods' errors in the energies were 9% in rev-vdW-DF2, 17% in RPBE-D3, 24% in HSE06-D3 and 19% in ωB97M-V. None of those adsorbates had Br, so this case counts as unchecked. In 76 adsorptions of molecules on silicon and, less often, its oxide and nitride, mostly weak ones, the mean differences from our values corrected to CCSD(T) were 8% (0.05 eV) for r²SCAN+rVV10, 10% for rev-vdW-DF2, 12% for ωB97M-V, 15% for RPBE-D3 and 17% for HSE06-D3. In 70 random cases, two searches that were at least as thorough as this one differed by over 0.05 eV in five (by up to 1.2 eV, or about 50%), and in a sixth only one of them found a minimum with the molecule whole. So a lower structure is missed in a few per cent or more. In 25 cases, 1.3 to 2 times the area moved the energy by 0.02 eV on average (1%), and 0.19 at most. In 27 cases on nine crystalline faces, a slab half as thick again moved it by 0.01 eV on average (1%) and 0.08 at most, but on rutile TiO₂(110) the thickness moved it by up to 0.3 eV (12%). ", "notes": ["This is one patch of 1.1 nm² of one glass, whose sites differ from each other and from other patches'."], "adsorption_energy_eV": {"r²SCAN+rVV10": -0.59, "rev-vdW-DF2": -0.51, "RPBE-D3": -0.52, "HSE06-D3": -0.63, "ωB97M-V": -0.59}, "agreement": "The 5 functionals agree on the sign. They span 0.12 eV, or 20% of r²SCAN+rVV10's value.", "lower_product_from_another_start": {"about": "So in r²SCAN+rVV10 the whole adsorbate is at best metastable. The barrier to this wasn't calculated and may be high, and other products may lie lower.", "binding": "It is split into Br (bonded to the surface's Al) and H (bonded to the surface's O). Within the adsorbate 1 Br–H bond opened.", "energy_from_the_same_zero_eV": {"r²SCAN+rVV10": -2.39, "rev-vdW-DF2": -2.16, "RPBE-D3": -2.17, "HSE06-D3": -2.45, "ωB97M-V": -2.35}}, "log10_of_the_desorption_rate_per_s": {"about": "Only an estimate, which takes the binding energy for the barrier. Its prefactor of 1e15 per second is assumed, and could be off by two or three powers of ten. Each 0.1 eV of error in the energy is about another, and r²SCAN+rVV10 mostly binds too strongly, so the true rate is probably higher, and may lie outside the range. A reaction may come first.", "150 °C": {"r²SCAN+rVV10": 8, "range_over_the_functionals": [7, 9]}, "300 °C": {"r²SCAN+rVV10": 10, "range_over_the_functionals": [9, 11]}}, "in_r²SCAN+rVV10": {"geometry": {"about": "A bond here is a distance within 0.4 Å of the sum of two covalent radii, or 0.3 Å with H, and a partial one within about 0.7 Å.", "binding": "Its Br is near enough to the surface's Al for a long or partial bond. It donates 1 hydrogen bond.", "bonds_to_the_surface": {"adsorbate Br to surface Al (which had bonds to 4 O)": {"ang": [2.97], "bond_index_ICOBI": [0.23]}}, "hydrogen_bonds_ang": [{"adsorbate Br–H···O": 2.03}], "height_of_its_lowest_Br_over_the_outermost_O_ang": 0.41, "its_most_changed_bonds_free_and_adsorbed_ang": {"Br–H": [[1.418, 1.452]]}, "largest_move_in_the_slab_but_for_H_ang": {"O": 0.15}, "shortest_distance_to_its_periodic_images_ang": 9.29}, "parts_of_the_energy_eV": {"straining_the_slab": 0.13, "straining_the_adsorbate": 0.01, "joining_the_two_in_those_shapes": -0.73}, "rVV10's_term_within_the_whole_eV": -0.19, "bader_charges_e": {"net_on_the_adsorbate's_atoms": 0.01, "at_its_closest_bonds_before_and_after": {"adsorbate Br": [-0.13, -0.24], "surface Al (which had bonds to 4 O)": [2.58, 2.58]}}, "dipole_of_the_free_adsorbate_debye": 0.83, "shift_of_the_vacuum_level_on_adsorption_eV": -0.03, "vibrations": {"about": "Harmonic and unscaled. The slab is fixed. Modes against the surface are rough, and those under 100 cm⁻¹ aren't listed.", "free_per_cm": [2640], "adsorbed_per_cm": [2259, 559, 505], "change_of_zero_point_energy_on_adsorption_eV": 0.05}, "other_relaxed_structures": [{"binding": "Its Br is bonded to 1 Al of the surface. Within the slab 1 Al–O bond formed.", "closest_bonds": ["adsorbate Br to surface Al (which had bonds to 4 O), 2.75 Å"], "energy_from_the_same_zero_eV": -0.48}], "structure": {"about": "In Å, from the slab's nearest atom, with z along the outward normal.", "cell_ang": [[10.363, 0.0, 0.0], [-0.074, 10.699, 0.0], [0.0, 0.0, 27.0]], "adsorbate": ["Br 0.01 3.36 0.90", "H -0.07 1.94 0.60"], "nearest_atoms_of_the_slab": ["O 0.00 0.00 0.00", "O 2.30 1.62 -0.56", "O -0.42 2.05 -2.04", "Al 1.53 0.12 -0.83", "Al -0.70 3.82 -1.95", "O -2.89 3.46 -0.51", "O -1.28 5.41 -1.45", "Al -1.21 -1.19 0.01", "O 1.05 3.94 -2.36", "O 1.63 6.31 -0.72", "Al -1.49 0.81 -2.69", "Al 1.31 2.14 -2.91", "Al -2.90 5.14 -0.75", "Al 2.19 5.08 -1.75"]}}, "orbital_levels_from_the_vacuum_eV": {"about": "A thin slab's edges differ from a thick crystal's, and may be those of either face. An empty level within 1.2 eV of the vacuum is left out.", "r²SCAN+rVV10": {"clean_slab_over_the_whole_zone": {"highest_filled": -7.2, "lowest_empty": -2.87}, "free_adsorbate": {"highest_filled": -7.74}, "with_the_adsorbate_on_the_mesh": {"highest_filled": -7.23, "lowest_empty": -2.81, "shares_of_those_on_the_adsorbate": [0.0, 0.01]}}, "HSE06": {"clean_slab_over_the_whole_zone": {"highest_filled": -8.03, "lowest_empty": -2.64}, "free_adsorbate": {"highest_filled": -8.37}, "with_the_adsorbate_on_the_mesh": {"highest_filled": -8.06, "lowest_empty": -2.59, "shares_of_those_on_the_adsorbate": [0.0, 0.01]}}}, "runs_below": "They are those on the slab with its adsorbate, and any that ran out of memory. The references' had like inputs, and are left out with their warnings. The first steps were stopped after six on purpose, which the DFT code can call a failure.", "run_times": ["search for poses with the learned potential PET-MAD-S 1.6.0 and D3 (101 atoms): 739 s on 16 vCPUs (AMD EPYC).", "r²SCAN+rVV10 first steps from several poses in the DFT code, 4 runs (101 atoms): 73 to 221 s each on 8 vCPUs (AMD EPYC).", "r²SCAN+rVV10 relaxation, 3 runs (101 atoms): 42 to 56 s each on 8 vCPUs (AMD EPYC).", "relaxations with a learned potential, and not DFT (101 atoms): 12 s on one shared H100.", "r²SCAN+rVV10 forces at displaced structures, for vibrations, in the DFT code (101 atoms): 223 s on 8 vCPUs (AMD EPYC).", "r²SCAN+rVV10 single point, 3 runs (101 atoms): 49 to 101 s each on 8 vCPUs (AMD EPYC).", "rev-vdW-DF2 and RPBE single points, 2 runs (101 atoms): 24 to 27 s each on 8 vCPUs (AMD EPYC).", "HSE06 single point, 2 runs (101 atoms): 213 to 217 s each on 8 vCPUs (AMD EPYC, Intel Xeon).", "ωB97M-V single point, 2 runs (101 atoms): 421 to 1,460 s each on 8 vCPUs (AMD EPYC, Intel Xeon)."]}